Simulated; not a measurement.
{"formula": "BaSrPd4Si2", "space_group": "P-6m2", "property": "Bader charges", "method": {"name": "r²SCAN, with Bader's analysis of the density", "program": "our DFT code", "known_error": "In our tests on over 100 crystals, our DFT code's and VASP's mean charges of an element differed by 0.01 e in the median, and by about 0.3 e at most, in perchlorates, where our DFT code's match a calculation with all the electrons."}, "notes": ["A Bader charge is not an oxidation state: in a salt it's usually smaller, and in an alloy it also counts how the atoms share the space.", "Our own script averages the atoms' charges, and gives any maximum of the density on a bond between two like atoms of a non-metal or metalloid to those atoms.", "Electrons between the atoms, as in an electride, count as an atom's unless the density has a maximum there."], "values": {"mean_charges_e": {"Ba": 1.26, "Sr": 1.42, "Pd": -0.75, "Si": 0.16}, "mean_basin_volumes_Å3": {"Ba": 27.9, "Sr": 19.8, "Pd": 22.3, "Si": 19.1}}, "structure": {"cell": {"a": 4.28, "c": 11.028}, "sites": [["Ba", "1a", 0, 0, 0], ["Sr", "1d", "1/3", "2/3", 0.5], ["Pd", "2g", 0, 0, 0.3052], ["Pd", "2h", "1/3", "2/3", 0.211], ["Si", "2i", "2/3", "1/3", 0.2586]], "relaxed_in": "r²SCAN", "starting_structure": "a calculated one from the Open Quantum Materials Database"}, "ground_state": {"method": "r²SCAN", "program": "our DFT code", "energy_above_hull_meV_per_atom": 66, "magnetic_order": "none"}, "run_times": {"this_property": ["Our DFT code, r²SCAN single point with Bader charges (8 atoms, 720 k-points): 30 s on 4 vCPUs (AMD EPYC)."]}}